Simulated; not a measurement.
{"formula": "IrInGa", "space_group": "P-62m", "property": "optical response and colour of a metal", "method": {"name": "r²SCAN", "program": "dft", "known_error": "In our tests on 21 metals, its reflectance near 633 nm missed the measured one by 4 percentage points in the median, but by 19 to 28 in copper, TiN and AuAl₂, and in an earlier test by 38 in VN."}, "notes": ["The spectrum is that of independent particles, without local fields or spin–orbit coupling. The free electrons' damping isn't calculated, but taken as 0.1 eV. The transitions between bands are smeared by 0.1 eV, and their lifetimes, which would smooth peaks and dips, are left out.", "A reflectance is a flat surface's at normal incidence, and the colour is that of its mirror reflection in daylight. They and ε are means over polarisations. The film is free-standing and has that mean ε, and the sunlight is AM1.5G. The sphere is far smaller than the wavelength, and a value for a range is a mean over photon energy.", "The lowest plasmon is taken as the first energy at which ε₁ rises through zero with an ε₂ under 2, or under 5 if that zero is sharp. The strongest peak of energy loss can lie far higher. Over 8 eV ε₁ often grazes zero, so the plasmon can be many eV wide, and another zero could have counted. Its energy hasn't been tested against measurement."], "structure": {"cell": {"a": 6.989, "c": 3.663}, "sites": [["Ir", "1a", 0, 0, 0], ["Ir", "2d", "1/3", "2/3", 0.5], ["In", "3f", 0.3948, 0, 0], ["Ga", "3g", 0.7383, 0, 0.5]], "relaxed_in": "r²SCAN", "starting_structure": "a calculated one from the Alexandria database"}, "values": {"unscreened_plasma_energy_of_free_electrons_eV": 4.71, "least_unscreened_plasma_energy_over_polarisations_eV": 4.49, "polarisation_of_plasmon_and_onset": "none, as they are those of the mean ε", "lowest_plasmon_eV": 16.5, "interband_onset_eV": null, "reflectance_percent": {"450 nm": 51, "550 nm": 60, "633 nm": 63, "650 nm": 63}, "permittivity_at_633_nm": {"ε1": -4.9, "ε2": 20}, "interband_ε2": {"0.5 eV": 48, "0.75 eV": 57, "1 eV": 49, "1.25 eV": 43, "1.5 eV": 33, "2 eV": 20, "3 eV": 11, "5 eV": 9.1}, "plasmonic_quality_−ε1/ε2_at_633_nm": 0.24, "colour_CIELAB": {"L*": 82, "a*": 0, "b*": 8, "C*": 8}, "sunlight_absorbed_by_an_opaque_piece_percent": 36, "daylight_through_a_10_nm_film_percent": 24, "width_of_hyperbolic_range_eV": 0.0, "absorption_of_a_small_sphere_in_water_um2_per_um3": {"400 to 700 nm": 18, "700 to 1350 nm": 3.6}, "mean_interband_ε2_from_800_to_2500_nm": 47}, "ground_state": {"method": "r²SCAN", "program": "dft", "energy_above_hull_meV_per_atom": 79, "magnetic_order": "none"}, "notes_on_the_results": {"notes": ["The free electrons' plasma energy is 4.71 eV (4.8 across c and 4.5 along c). The mean ε₁ first rises through zero at 3.28 eV, but with an ε₂ of 9.4 that is too damped to count as a plasmon. The lowest zero that is sharp, or has little loss, is the plasmon at 16.50 eV.", "Up to 8 eV, the mean ε₂ of the transitions between bands has local peaks of 59 at 0.7 eV, 13 at 4.2 eV and 9.8 at 5.9 eV. It is already over 1 at 0.3 eV, the lowest energy that is looked at, so no onset is given. A clear window, in which it stays under 1 just above the plasmon, is looked for only where the plasmon lies under 5 eV.", "At 633 nm, by axis, ε is −10 + 15i across c and 5.9 + 30i along c. Depending on the polarisation, it reflects 66% across c and 58% along c, a contrast of 8 points.", "Between 0.5 and 5 eV, a small sphere of it in water absorbs with its most prominent peak at 3.22 eV, where its cross-section for each volume is 33 μm² per μm³ and ε is −0.24 + 8.7i for the polarisation that absorbs most. By 5 eV that cross-section has risen further, to 58. The sphere's plasmon needs ε₁ near −3.5 and a small ε₂.", "From 1.00 eV to 2.08 eV, ε₁ is negative for one polarisation and positive for another, and that is the widest of several such stretches. But to count as hyperbolic it has to be larger in size than ε₂ in both, and no such range is 0.05 eV wide. Within that stretch it comes nearest at 1.88 eV, where ε is −12 + 15i across c and 6.5 + 27i along c.", "The remaining notes are on the crystal's structure and ground state.", "Another structure of this formula, one from Alexandria in space group Pnma, lies 75 meV per atom below the crystal."]}, "run_times": {"this_property": ["r²SCAN single point with independent-particle optics (9 atoms, 588 k-points, 129 bands, k·p interpolation between the k-points): 3.0 min on 4 vCPUs (Intel Xeon)."]}}